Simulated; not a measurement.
{"formula": "Hf2RhPt", "space_group": "Pmc2_1", "property": "electric field gradients and quadrupole couplings", "method": {"name": "r²SCAN", "program": "dft", "known_error": "These runs use's own PAW data, which differ from the ground state's."}, "notes": ["The gradients are for atoms at rest. Vzz is the tensor's principal value of largest size. A coupling is the size of eQVzz/h, for the isotope's tabulated quadrupole moment Q (Stone, IAEA, INDC(NDS)-0833, 2021). A site's number counts its element's sites in the structure's order.", "Spin–orbit coupling is left out, which can move the gradients at and beside Hf and Pt. In our tests it moved some heavy elements' by next to nothing, and Bi's in Bi₂Se₃ by over half.", "We haven't compared a gradient at Pt with measurement, so the known error doesn't cover it."], "caution": "Some of these results are doubtful; see the notes after them.", "values": {"sites": {"Hf1": {"Vzz_1e21_V_per_m2": 16.0, "asymmetry": 0.54, "isotope": "177Hf", "quadrupole_coupling_size_MHz": 1305, "highest_NQR_line_MHz": 271}, "Hf2": {"Vzz_1e21_V_per_m2": 14.4, "asymmetry": 0.56, "isotope": "177Hf", "quadrupole_coupling_size_MHz": 1172, "highest_NQR_line_MHz": 243}, "Rh": {"Vzz_1e21_V_per_m2": 5.33, "asymmetry": 0.31}, "Pt": {"Vzz_1e21_V_per_m2": 24.3, "asymmetry": 0.56, "Vzz_axis": "at 87° to its shortest bond (to Hf)"}}}, "structure": {"cell": {"a": 4.389, "b": 5.358, "c": 6.187}, "sites": [["Hf", "2a", 0, 0.1109, 0], ["Hf", "2b", 0.5, 0.3935, 0.3504], ["Rh", "2a", 0, 0.4245, 0.6286], ["Pt", "2b", 0.5, 0.0931, 0.7183]], "relaxed_in": "r²SCAN", "starting_structure": "a guess, made by putting other elements into another crystal's structure, and relaxing or resizing it with learned potentials"}, "ground_state": {"method": "r²SCAN", "program": "dft", "energy_above_hull_meV_per_atom": 30, "magnetic_order": "none"}, "notes_on_the_results": {"notes": ["By Löwdin's projections in the DFT code, Pt's d orbitals hold 8.88 electrons, and dxy + dx²−y² − (dxz + dyz)/2 − dz² is −0.06, with z along the axis of Vzz. These counts move charge from anions to cations, so they compare only between sites with like neighbours, and to about 0.03 electron. A positive imbalance makes Vzz more positive, but uneven p orbitals, which aren't counted, often outweigh it.", "The gradient at Pt is what is left of large parts that cancel.", "At Hf1, Hf2 and Rh, a coarser mesh of k-points may change the gradient by up to a quarter, or by 0.04 × 10²¹ V/m² where it is small."]}, "run_times": {"this_property": ["r²SCAN single point with electric field gradients (8 atoms, 2,772 k-points): 90 s on 16 vCPUs (Intel Xeon).", "r²SCAN single point with electric field gradients on a coarser k-mesh as a check (8 atoms, 1,296 k-points): 3.0 min on 4 vCPUs (Intel Xeon).", "r²SCAN single point (8 atoms, 588 k-points): 83 s on 4 vCPUs (AMD EPYC).", "Together these used 42 vCPU-minutes."]}}